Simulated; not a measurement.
{"formula": "Pd4Cu2Au3", "space_group": "C2/m", "property": "optical response and colour of a metal", "method": {"name": "r²SCAN", "program": "dft", "known_error": "In our tests on 21 metals, its reflectance near 633 nm missed the measured one by 4 percentage points in the median, but by 19 to 28 in copper, TiN and AuAl₂, and in an earlier test by 38 in VN."}, "notes": ["The spectrum is that of independent particles, without local fields or spin–orbit coupling. The free electrons' damping isn't calculated, but taken as 0.1 eV. The transitions between bands are smeared by 0.1 eV, and their lifetimes, which would smooth peaks and dips, are left out.", "A reflectance is a flat surface's at normal incidence, and the colour is that of its mirror reflection in daylight. They and ε are means over polarisations. The film is free-standing and has that mean ε, and the sunlight is AM1.5G. The sphere is far smaller than the wavelength, and a value for a range is a mean over photon energy.", "r²SCAN puts the filled d bands of Cu and Au too high, so any transitions from them begin too low, in a true metal by some tenths of an eV.", "The lowest plasmon is taken as the first energy at which ε₁ rises through zero with an ε₂ under 2, or under 5 if that zero is sharp."], "values": {"unscreened_plasma_energy_of_free_electrons_eV": 5.7, "least_unscreened_plasma_energy_over_polarisations_eV": 4.97, "polarisation_of_plasmon_and_onset": "in the direction in which the crystal conducts best", "lowest_plasmon_eV": null, "interband_onset_eV": null, "reflectance_percent": {"450 nm": 55, "550 nm": 60, "633 nm": 64, "650 nm": 65}, "permittivity_at_633_nm": {"ε1": -9.3, "ε2": 17}, "interband_ε2": {"0.5 eV": 47, "0.75 eV": 47, "1 eV": 36, "1.25 eV": 28, "1.5 eV": 23, "2 eV": 16, "3 eV": 10, "5 eV": 5.1}, "plasmonic_quality_−ε1/ε2_at_633_nm": 0.56, "colour_CIELAB": {"L*": 82, "a*": 1, "b*": 5, "C*": 5}, "sunlight_absorbed_by_an_opaque_piece_percent": 33, "daylight_through_a_10_nm_film_percent": 28, "width_of_hyperbolic_range_eV": 0.0, "absorption_of_a_small_sphere_in_water_um2_per_um3": {"400 to 700 nm": 20, "700 to 1350 nm": 4.4}, "mean_interband_ε2_from_800_to_2500_nm": 36}, "structure": {"cell": {"a": 11.609, "b": 2.834, "c": 8.501, "beta": 104.05}, "sites": [["Pd", "4i", 0.0088, 0, 0.329], ["Pd", "4i", 0.3298, 0, 0.1109], ["Cu", "4i", 0.3334, 0, 0.7851], ["Au", "2a", 0, 0, 0], ["Au", "4i", 0.3307, 0, 0.433]], "relaxed_in": "r²SCAN", "starting_structure": "a calculated one from the Alexandria database"}, "ground_state": {"method": "r²SCAN", "program": "dft", "energy_above_hull_meV_per_atom": 35, "magnetic_order": "none"}, "notes_on_the_results": {"notes": ["The free electrons' plasma energy is 5.70 eV (6.1 along b, 6.0 at 35° from c and 5.0 at 49° from a). The plasmon is given for light polarised in the direction in which the crystal conducts best. That polarisation's ε₁ first rises through zero at 7.37 eV, but with an ε₂ of 3.2 that is too damped to count as a plasmon. With such a loss a zero counts only if its width is under a fifth of its energy, and this one's width is more than that energy. That polarisation has no plasmon up to 24 eV.", "For light polarised in the direction in which the crystal conducts best, the ε₂ of the transitions between bands is already over 1 at 0.3 eV, the lowest energy that is looked at, so no onset is given.", "The absorption of a small sphere of it in water has no strong, clear peak between 0.5 and 5 eV, but rises to 87 μm² per μm³ by 5 eV. The sphere's plasmon needs ε₁ near −3.5 and a small ε₂.", "From 6.45 eV to 7.36 eV, ε₁ is negative for one polarisation and positive for another. But to count as hyperbolic it has to be larger in size than ε₂ in both, and no such range is 0.05 eV wide. Within that stretch it comes nearest at 6.79 eV, where ε is −0.22 + 3.6i along b and 0.19 + 3.3i at 19° from a."]}, "run_times": {"this_property": ["r²SCAN single point with independent-particle optics (9 atoms, 432 k-points, 216-point k-mesh for the optics, 149 bands, k·p interpolation between the k-points): 5.0 min on 4 vCPUs (AMD EPYC)."]}}